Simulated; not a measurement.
{"material": "amorphous Ga₀.₈Si₀.₂O₁.₆ on 4H-SiC", "family": "amorphous insulators on GaN and silicon carbide", "design": {"channel": "4H-SiC", "host": "Ga", "guest": "Si", "share": 0.2, "nitrogen": 0}, "what": "band alignment of amorphous Ga₀.₈Si₀.₂O₁.₆ on 4H-SiC(0001)", "method": "The line-up is the mean of 10 stacks in r²SCAN, and the insulator's edges are the median of 6 vibrating cells in dielectric-dependent PBE0. All were quenched with the learned potential PET-MAD. The channel's edges are HSE06's, with spin–orbit coupling. The code is our DFT code, but for the channel's lattice and spin–orbit shift and the permittivity, which are VASP's. The interfaces are abrupt, with no interlayer. A stack has a gap if r²SCAN gives it over 0.3 eV at its one k-point. The others are averaged in, and the barriers are unsound if they are the majority. The optical permittivity is from r²SCAN in VASP.", "check_against_measurements": {"summary": "Barriers for holes were compared with 18 photoemission values from three groups, mostly of simple oxides on GaN. A change of insulator within one group's values was 0.63 eV off, against 1.03 eV for predicting no change, but among the metal oxides alone it was hardly better than predicting no change. Barriers for electrons failed the same check (1.6 eV off, no better than no change), and oxynitrides, the interface's own dipole and the other properties are unchecked.", "properties": {"barrier for holes": {"bar": "missed, with an error in a change of 0.63 eV, where 0.5 was allowed and predicting no change gives 1.03", "least_change_taken_as_resolved": "0.65 eV"}}, "failed": {"barrier for electrons": "an error in a change of 1.63 eV, against a bar of 0.50 and 1.60 for predicting no change"}}, "known_limit": "Against 12 measured cases on GaN and SiC, ten of this method's conduction edges were within about 0.8 eV, as often high as low. MgO's was about 3 eV too low, and that of an oxide of Al and Ti 1.5 eV too high. So a change in the barrier for electrons between insulators was no better than predicting none.", "caveats": ["By our own rule, a cell is partly crystallised if its cations' strongest Bragg peak is over half a perfect crystal's. Glassy ones have 0.15 to 0.4 of it, and some lie between.", "The hybrid's gaps of these glasses can miss those of real films by about 2 eV either way. Silica's is 9.9 eV against a measured 8.9 (Afanas'ev and Stesmans, 2000), and MgO's barriers on GaN are 2.3 eV for holes and 0.1 for electrons, against a measured 1.2 and 2.8 (Supardan and colleagues, 2019)."], "percent_of_stacks_with_a_gap": 100.0, "channel_gap_ev": 3.137, "values": {"electron_barrier_ev": -0.458, "hole_barrier_ev": 2.963, "insulator_gap_ev": 5.642, "density_g_cm3": 4.233, "optical_permittivity": 2.976}, "standard_errors_of_sampling": {"electron_barrier_ev": 0.126, "hole_barrier_ev": 0.133, "insulator_gap_ev": 0.063, "density_g_cm3": 0.058, "optical_permittivity": 0.033}, "partly_crystallised_but_counted_with_the_rest": {"stacks": "0 of 10", "cells_of_the_glass": "0 of 6"}, "definitions": "The barrier for holes is the channel's valence edge less the insulator's, and that for electrons is the insulator's conduction edge less the channel's. By our own rule, the glass's valence edge passes over one filled level for every 20 anions, which in oxides usually puts it 0.2 to 0.7 eV under the highest, and with nitrogen can put it further. Its conduction edge passes over up to as many empty levels that are spread over fewer than ten atoms.", "run_times": ["r²SCAN and HSE06 on the channel's crystal in our DFT code (8 atoms): 8 s on 16 vCPUs (Intel Xeon).", "melt, quench and vibrations of the glass with PET-MAD, 6 runs (117 atoms): 2,373 to 4,207 s each on 4 vCPUs (AMD EPYC).", "r²SCAN relaxation of the glass in our DFT code, 6 runs (117 atoms): 227 to 546 s each on 16 vCPUs (AMD EPYC, Intel Xeon).", "levels of the glass in our DFT code, once with HSE06 and twice with dielectric-dependent PBE0, 6 runs (117 atoms): 322 to 567 s each on 16 vCPUs (AMD EPYC).", "melt and quench of the insulator on the channel with PET-MAD, 10 runs (297 atoms): 1,371 to 3,341 s each on 16 vCPUs (AMD EPYC).", "r²SCAN relaxation of the stack in our DFT code, 10 runs (393 atoms): 191 to 1,178 s each on 16 vCPUs (AMD EPYC, Intel Xeon)."]}